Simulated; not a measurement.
{"fragment": "SiHI", "formula": "SiHI", "face": "Mo(321)", "about": "Part of a network of reactions for the thermal atomic layer deposition of Mo on itself. The slab was cut from the crystal at rev-vdW-DF2's lattice (a = 3.149 Å), and is 8.2 Å thick, with its lowest 45% of atoms held. It has narrow (110) terraces, between close-packed steps. In rev-vdW-DF2's tests of this slab with Cl, CO and an adatom, a finer k-mesh than the energies' moved an energy of adsorption by up to 0.02 eV (0.9%), a wider cell (where the site was the same) by 0.010 eV (0.5%), and more held layers by 0.007 eV (0.4%), where the percentages are of those energies' mean size.", "method": "Plane-wave PAW DFT. rev-vdW-DF2 made the structures and vibrations, from starts that learned potentials proposed, and r²SCAN+rVV10, optB88-vdW and RPBE are single points on those structures. optB88-vdW is close kin to rev-vdW-DF2, so their agreement shows little, and RPBE has no dispersion, so it binds large fragments too weakly. A star marks what is adsorbed. Each fragment is alone in its cell on a clean face, where a film that grows is crowded and rough. Energies are electronic, with no zero-point energy unless they say so. The slab is Mo66, with its lowest 30 atoms held, in a cell of 1.11 nm² by 25 Å, with a dipole correction. Its k-mesh is 2×2 shifted for structures and 3×3 for energies, which are extrapolated from a Gaussian smearing of 0.2 eV. Each energy had a search for lower electronic states. rev-vdW-DF2's also tested for a magnet, and the other methods have spin only where it found one. Free molecules and solids were relaxed in rev-vdW-DF2 too, in cells and meshes of their own, and each method has one cutoff for them and the slab. Atoms count as bonded within 1.22 times the sum of their covalent radii plus 0.1 Å, and hollows of different stacking aren't told apart. Wavenumbers are with the slab held still, so by the reduced mass the stretch of a bond to one of its atoms is too low, by up to about half where that atom is much the lighter.", "search": "The learned potential PET-MAD relaxed 40 starts, which were made by docking it at random sites. It then tried 16 changes to the lowest. Another learned potential relaxed 96 more starts. DFT relaxed 3 of the proposed structures.", "known_errors": ["Against 9 binding energies of H, O and small molecules on Ru, Rh and Ir, derived from measurements, the mean absolute error was 0.33 eV (29% of the mean size) in rev-vdW-DF2, 0.49 (43%) in r²SCAN+rVV10, 0.33 (29%) in optB88-vdW and 0.29 (25%) in RPBE. In rev-vdW-DF2, all of them were too strong. RPBE's error is mostly that of NH₃ and two alkanes, which it binds too weakly or not at all. In rev-vdW-DF2, 7 differences between them of over 0.2 eV (0.61 on average) were 25% off, and 100% had the right sign. So rev-vdW-DF2 missed our pass mark (0.2 eV and 25%, with differences under 50% off and 85% right in sign). Trends between faces are barely tested. No measured case had a halogen, a precursor or a large ligand, or was on Mo or a compound.", "A random 75 early fragments were searched again, about three times as hard and from another seed. In rev-vdW-DF2 that found a state over 0.1 eV lower (3% of a mean formation energy) in 6 of them, by at most 0.8 eV. The larger ones among them had had about 50 to 65 starts on PET-MAD, where later ones have 112."], "first_starts_that_became_something_else_on_PET-MAD": {"SiH* + I*": 22, "H* + I* + Si*": 16}, "formation_energy_eV": {"reaction": "SiH4(g) + HI(g) → SiHI* + 2 H2(g)", "rev-vdW-DF2": -2.51, "r²SCAN+rVV10": -2.74, "optB88-vdW": -2.42, "RPBE": -2.01, "range": "0.73 eV, 30% of their mean size (0.32 eV without RPBE)", "signs": "agree"}, "in_rev-vdW-DF2": {"bonded": "Si to 4 Mo; H to 1 Mo", "bonds_to_the_slab_Å": {"Si1–Mo(s)": [2.48, 2.48, 2.79, 2.95], "H2–Mo(s)": [1.88]}, "own_bonds_Å": {"Si1–H2": 1.69, "Si1–I3": 2.48}, "bader_charge_e": -0.53, "bader_charges_e": {"Si1": 0.48, "H2": -0.54, "I3": -0.47}, "work_function_eV": {"clean": 4.45, "with_it": 4.78}, "d_band_centre_of_the_bonded_atoms_when_clean_eV": -0.18, "largest_move_of_a_slab_atom_Å": 0.09, "wavenumbers_cm-1": "16 29 96 104 229 321 432 1028 1430", "structure_Å": "Si1 0.00 0.00 1.47; H2 1.66 -0.08 1.77; I3 -0.65 -0.67 3.77; Mo(s) -1.13 0.03 -0.74; Mo(s) 0.85 -1.83 -0.69; Mo(s) -0.17 2.40 0.05; Mo(s) 1.95 0.55 0.03"}, "doubts": ["Some of these results are doubtful; see the notes after them."], "notes_on_the_results": {"doubts": ["In DFT 2 of its 3 starts didn't stay whole, and the lowest of those became SiI* + H*, so this minimum may be a high and short-lived one, whose energy is no guide to how strongly the face binds it."]}, "run_times": ["a search for a fragment's poses with the learned potential PET-MAD (69 atoms): 114 s on 16 vCPUs (Intel Xeon).", "relaxations with a learned potential, and not DFT (69 atoms): 21 s on one shared H100.", "rev-vdW-DF2 relaxation of a slab, 4 runs (66 to 69 atoms): 29 to 182 s each on 16 vCPUs (AMD EPYC, Intel Xeon).", "rev-vdW-DF2 single point on a slab, with a search for lower electronic states, 3 runs (66 to 69 atoms): 16 to 522 s each on 16 vCPUs (AMD EPYC).", "r²SCAN+rVV10 single point on a slab, with a search for lower electronic states, 2 runs (66 to 69 atoms): 117 to 131 s each on 16 vCPUs (AMD EPYC).", "optB88-vdW single point on a slab, with a search for lower electronic states, 2 runs (66 to 69 atoms): 36 to 49 s each on 16 vCPUs (AMD EPYC).", "RPBE single point on a slab, with a search for lower electronic states, 2 runs (66 to 69 atoms): 34 to 115 s each on 16 vCPUs (AMD EPYC, Intel Xeon).", "rev-vdW-DF2 force constants of an adsorbate by finite differences in the DFT code (69 atoms): 231 s on 16 vCPUs (AMD EPYC)."]}